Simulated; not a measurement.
{"formula": "AgAuGa4", "space_group": "P4/mmm", "property": "electric field gradients and quadrupole couplings", "method": {"name": "r²SCAN", "program": "dft", "known_error": "These runs use's own PAW data, which differ from the ground state's."}, "notes": ["The gradients are for atoms at rest. Vzz is the tensor's principal value of largest size. A coupling is the size of eQVzz/h, for the isotope's tabulated quadrupole moment Q (Stone, IAEA, INDC(NDS)-0833, 2021).", "Spin–orbit coupling is left out, which can move the gradients at and beside Au. In our tests it moved some heavy elements' by next to nothing, and Bi's in Bi₂Se₃ by over half."], "caution": "Some of these results are doubtful; see the notes after them.", "values": {"sites": {"Ag": {"Vzz_1e21_V_per_m2": -0.94, "asymmetry": 0.0}, "Au": {"Vzz_1e21_V_per_m2": 2.35, "asymmetry": 0.0, "Vzz_axis": "along c", "isotope": "197Au", "quadrupole_coupling_size_MHz": 31.0, "highest_NQR_line_MHz": 15.5}, "Ga": {"Vzz_1e21_V_per_m2": -0.79, "asymmetry": 0.97, "isotope": "69Ga", "quadrupole_coupling_size_MHz": 3.25, "highest_NQR_line_MHz": 1.86}}}, "structure": {"cell": {"a": 4.326, "c": 6.117}, "sites": [["Ag", "1a", 0, 0, 0], ["Au", "1d", 0.5, 0.5, 0.5], ["Ga", "4i", 0, 0.5, 0.2516]], "relaxed_in": "r²SCAN", "starting_structure": "a calculated one from the Alexandria database"}, "ground_state": {"method": "r²SCAN", "program": "dft", "energy_above_hull_meV_per_atom": 45, "magnetic_order": "none"}, "notes_on_the_results": {"notes": ["At Au, a coarser mesh of k-points changes the gradient by 6%.", "By Löwdin's projections in the DFT code, Au's d orbitals hold 9.50 electrons, and dxy + dx²−y² − (dxz + dyz)/2 − dz² is 0.00, with z along the axis of Vzz. These counts move charge from anions to cations, so they compare only between sites with like neighbours, and to about 0.03 electron. A positive imbalance makes Vzz more positive, but uneven p orbitals, which aren't counted, often outweigh it.", "The gradient at Au is less sure than the known error says. Those of linear gold(I) were 11 to 38% too small, and those of square-planar gold(III) up to 1.9 mm/s off, most of all where the measured one is near zero.", "At Ag and Ga, a coarser mesh of k-points may change the gradient by up to a quarter, or by 0.04 × 10²¹ V/m² where it is small.", "Where the asymmetry is near 1, Vzz's sign and axis say little."]}, "run_times": {"this_property": ["r²SCAN single point with electric field gradients (6 atoms, 3,528 k-points): 23 s on 4 vCPUs (Intel Xeon).", "r²SCAN single point with electric field gradients on a coarser k-mesh as a check (6 atoms, 1,694 k-points): 15 s on 4 vCPUs (Intel Xeon).", "r²SCAN single point (6 atoms, 768 k-points): 15 s on 4 vCPUs (AMD EPYC).", "Together these used 3.5 vCPU-minutes."]}}